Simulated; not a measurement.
{"material": "amorphous As₁₉Si₁₈Sb₅Se₅₈", "family": "infrared chalcogenide glasses", "design": {"base": "Se", "second": "Sb", "second_percent": 5, "third": "As", "third_percent": 19, "fourth": "Si", "fourth_percent": 18}, "nominal_atomic_percent": {"As": 19.0, "Sb": 5.0, "Se": 58.0, "Si": 18.0}, "method": "One cell of this glass, which learned potentials quenched from the melt and DFT then relaxed. One cell's values scatter about the glass's. The melts were cooled under a load, which was chosen to bring six trial glasses near their measured densities. So fast a quench leaves more disorder than a real glass has, and the composition may really crystallise or unmix. VASP then calculated the cells in r²SCAN+rVV10 at one k-point, without spin. A cell counts as relaxed if no force is over 0.15 eV/Å. A learned potential proposes how the ions follow a strain or a field, and directions in which it slides are pinned. That can leave one cell's modulus a fifth too high. The moduli are Voigt's averages, an upper bound. Neighbours are counted within 0.4 Å of the sum of their covalent radii but not across four-membered rings, and their means are over the atoms. The mean bond length averages each kind of bond's median. The formation energy is from the elements' crystals and molecules, whose runs had their own cutoff and k-meshes, with no correction. The electrons' responses are plain r²SCAN's. The spectrum is of independent electrons on a finer mesh, with the empty bands raised by HSE06's shift. Tauc's line is fitted where α is 100,000 to 400,000 per cm. The index is at 1550 nm, from that spectrum alone. The index leaves out the defects' absorption, below the Tauc gap or under 0.25 eV in r²SCAN. A nearly gapless cell's index can be a fifth from the others'.", "check_against_measurements": {"summary": "Against measurements on chalcogenide films and glasses, this method's mean error, and its root-mean-square error in a change, were: density 3% low and 4% (32 cases, and 1 with no value); Young's modulus 14% low and 20% (32 cases); index 7% high and 11% (18 cases); dielectric constant κ 4% high and 24% (8 cases, and 2 with no value); Tauc gap 22% low and 29% (27 cases). Over amorphous materials of all sorts, they were 1% high and 2% for 50 bond lengths, and 1% high and 13% for 53 coordination numbers. Between like materials the Tauc gap did no better than predicting no change. There were too few cases to judge dielectric constant κ. No formation energy or thermal conductivity was compared.", "properties": {"density": {"bar": "met", "least_change_taken_as_resolved": "10%"}, "Young's modulus": {"bar": "missed, with an error in a change of 20%, against a bar of 13% and 44% for predicting no change", "least_change_taken_as_resolved": "22%"}, "refractive index": {"bar": "missed, with an error in a change of 11%, against a bar of 3.5% and 22% for predicting no change", "least_change_taken_as_resolved": "13%"}, "mean bond length": {"bar": "missed, with an error in a change of 2.7% among films, against a bar of 2% and 22% for predicting no change", "least_change_taken_as_resolved": "4%"}, "mean coordination number": {"bar": "missed, with an error in a change of 13% (15% among films), against a bar of 10% and 69% for predicting no change", "least_change_taken_as_resolved": "17%"}}, "failed": {"Tauc gap, between like materials": "an error in a change of 29%, against a bar of 9% and 24% for predicting no change"}}, "atoms_in_the_cell": {"As": 19, "Sb": 5, "Se": 58, "Si": 18}, "density_g_per_cm3": 3.835, "youngs_modulus_gpa": 11.441, "mean_coordination": 2.6, "mean_bond_length_angstrom": 2.377, "formation_energy_ev_per_atom": -0.24, "static_dielectric_constant": 8.105, "refractive_index": 2.456, "tauc_gap_ev": 2.038, "bulk_modulus_gpa": 10.425, "shear_modulus_gpa": 4.343, "electronic_dielectric_constant": 5.813, "hse06_gap_between_levels_at_gamma_ev": 1.967, "failures": [], "structure_from_the_learned_potential": {"cubic_cell_side_angstrom": 14.619, "positions_angstrom": {"As": [[5.845, 14.325, 11.873], [1.674, 10.832, 13.58], [6.827, 5.683, 1.041], [12.529, 6.569, 2.018], [12.556, 9.844, 1.545], [9.869, 0.596, 9.985], [7.78, 6.509, 11.155], [5.282, 12.429, 13.34], [8.026, 0.059, 12.97], [10.863, 3.661, 0.725], [5.562, 13.737, 9.521], [11.874, 1.551, 8.88], [0.425, 6.286, 7.386], [0.324, 9.423, 1.979], [1.848, 10.512, 11.07], [8.764, 9.616, 1.863], [5.632, 2.648, 14.006], [6.79, 13.72, 0.355], [1.915, 3.099, 5.024]], "Sb": [[12.717, 12.441, 0.781], [14.503, 1.859, 0.386], [5.837, 11.051, 10.061], [11.38, 10.435, 3.874], [7.752, 14.345, 6.765]], "Se": [[7.497, 2.125, 7.771], [8.097, 10.827, 3.777], [3.144, 9.031, 14.207], [2.985, 12.874, 13.851], [4.274, 13.521, 6.427], [0.002, 0.412, 12.801], [0.087, 13.369, 2.215], [9.14, 11.314, 0.106], [7.908, 2.374, 13.296], [9.054, 6.045, 1.999], [13.232, 11.642, 5.214], [11.315, 10.034, 8.939], [11.179, 13.493, 2.627], [14.433, 7.543, 13.461], [7.155, 4.329, 10.322], [12.282, 2.905, 10.881], [3.098, 5.504, 13.039], [9.041, 4.649, 5.286], [4.22, 3.23, 5.681], [2.497, 2.55, 0.619], [0.412, 8.597, 4.222], [9.485, 2.331, 2.189], [3.478, 4.524, 9.182], [5.567, 7.44, 2.117], [4.515, 10.242, 4.685], [10.474, 8.707, 12.556], [5.551, 7.374, 10.694], [0.084, 8.71, 7.537], [3.177, 13.971, 9.942], [2.436, 6.534, 6.043], [6.773, 10.739, 7.616], [0.901, 2.53, 7.189], [13.573, 5.441, 5.64], [12.641, 7.083, 10.296], [8.282, 11.405, 11.129], [2.11, 0.745, 4.393], [6.221, 4.091, 2.749], [13.094, 0.74, 5.167], [0.511, 13.372, 7.45], [11.061, 3.451, 7.651], [5.986, 13.749, 3.727], [9.427, 13.37, 8.54], [5.944, 6.07, 7.164], [5.141, 10.915, 1.412], [12.523, 4.172, 2.437], [14.101, 10.768, 10.66], [14.253, 4.136, 13.723], [9.501, 0.825, 5.147], [8.903, 7.439, 9.223], [4.544, 1.649, 12.093], [11.525, 1.397, 14.377], [1.727, 5.886, 1.839], [2.139, 8.13, 10.738], [3.057, 10.681, 8.039], [11.375, 8.186, 5.191], [6.774, 8.718, 13.47], [11.517, 13.929, 11.292], [5.519, 0.958, 1.071]], "Si": [[4.779, 11.281, 6.654], [8.473, 4.145, 3.142], [13.103, 13.47, 3.87], [5.946, 11.6, 3.458], [2.701, 12.954, 7.969], [6.558, 9.186, 1.078], [5.506, 5.547, 9.343], [1.694, 4.545, 14.602], [0.574, 0.592, 6.062], [12.513, 1.11, 12.273], [8.6, 10.01, 12.911], [13.35, 9.037, 9.344], [2.033, 7.524, 12.92], [10.686, 8.316, 10.296], [9.283, 2.673, 6.44], [3.909, 5.061, 6.994], [0.039, 7.228, 1.127], [13.197, 7.23, 4.255]]}}, "structure_relaxed_by_dft": {"cubic_cell_side_angstrom": 14.554, "positions_angstrom": {"As": [[5.842, 14.253, 11.83], [1.68, 10.817, 13.551], [6.7, 5.709, 1.005], [12.453, 6.51, 1.969], [12.467, 9.776, 1.485], [9.825, 0.549, 9.907], [7.782, 6.37, 11.159], [5.295, 12.349, 13.316], [8.036, 0.046, 12.922], [10.872, 3.619, 0.692], [5.505, 13.721, 9.454], [11.844, 1.527, 8.877], [0.33, 6.2, 7.344], [0.316, 9.43, 1.982], [1.883, 10.504, 11.041], [8.703, 9.596, 1.922], [5.659, 2.67, 13.911], [6.786, 13.67, 0.401], [2.0, 3.098, 4.94]], "Sb": [[12.632, 12.368, 0.705], [14.489, 1.823, 0.416], [5.771, 11.028, 10.035], [11.298, 10.429, 3.813], [7.807, 14.156, 6.686]], "Se": [[7.495, 1.969, 7.75], [8.015, 10.852, 3.793], [3.129, 9.01, 14.211], [3.002, 12.853, 13.815], [4.293, 13.503, 6.453], [0.015, 0.375, 12.72], [0.092, 13.245, 2.151], [9.145, 11.283, 0.136], [7.921, 2.375, 13.184], [8.978, 5.992, 1.884], [13.145, 11.615, 5.186], [11.278, 9.985, 8.886], [11.105, 13.436, 2.565], [14.381, 7.487, 13.395], [7.06, 4.272, 10.211], [12.116, 2.892, 10.9], [3.124, 5.498, 13.019], [8.911, 4.597, 5.267], [4.282, 3.196, 5.708], [2.532, 2.57, 0.729], [0.374, 8.55, 4.206], [9.466, 2.315, 2.168], [3.394, 4.597, 9.158], [5.527, 7.457, 2.175], [4.442, 10.214, 4.695], [10.444, 8.683, 12.507], [5.571, 7.325, 10.774], [0.109, 8.632, 7.49], [3.123, 13.99, 9.924], [2.292, 6.287, 5.888], [6.733, 10.615, 7.623], [0.894, 2.563, 7.082], [13.394, 5.4, 5.61], [12.63, 7.045, 10.255], [8.242, 11.352, 11.078], [2.146, 0.708, 4.348], [6.156, 4.072, 2.691], [13.045, 0.763, 5.079], [0.503, 13.331, 7.385], [11.034, 3.379, 7.544], [5.829, 13.751, 3.708], [9.532, 13.229, 8.438], [5.836, 6.208, 7.15], [5.067, 10.918, 1.414], [12.528, 4.119, 2.417], [14.062, 10.747, 10.592], [14.238, 4.085, 13.647], [9.429, 0.798, 5.019], [8.905, 7.316, 9.221], [4.565, 1.665, 12.031], [11.55, 1.338, 14.387], [1.699, 5.883, 1.878], [2.196, 8.141, 10.701], [3.083, 10.67, 8.102], [11.249, 8.172, 5.093], [6.772, 8.681, 13.467], [11.467, 13.831, 11.246], [5.524, 0.992, 1.066]], "Si": [[4.765, 11.24, 6.659], [8.419, 4.126, 3.097], [13.036, 13.414, 3.803], [5.846, 11.601, 3.466], [2.68, 12.952, 7.961], [6.503, 9.195, 1.122], [5.439, 5.591, 9.311], [1.707, 4.536, 0.025], [0.581, 0.603, 5.985], [12.455, 1.077, 12.245], [8.58, 9.989, 12.878], [13.319, 9.001, 9.296], [2.05, 7.508, 12.881], [10.668, 8.267, 10.255], [9.232, 2.598, 6.38], [3.888, 5.051, 6.964], [0.031, 7.235, 1.131], [13.079, 7.189, 4.209]]}}, "run_times": ["melt and quench on a learned NEP in LAMMPS, and an anneal on PET-MAD-S 1.6, 6 runs (100 atoms): 795 to 1,270 s each on 4 vCPUs (AMD EPYC, Intel Xeon).", "r²SCAN+rVV10 relaxation in VASP, 6 runs (100 atoms): 306 to 1,248 s each on 16 vCPUs (AMD EPYC, Intel Xeon).", "r²SCAN response to a field in VASP, 4 runs (100 atoms): 903 to 1,948 s each on 16 vCPUs (AMD EPYC, Intel Xeon).", "r²SCAN+rVV10 force constants in VASP, 4 runs (100 atoms): 436 to 678 s each on 16 vCPUs (AMD EPYC, Intel Xeon).", "r²SCAN+rVV10 elastic constants in VASP, 6 runs (100 atoms): 679 to 5,101 s each on 16 vCPUs (AMD EPYC, Intel Xeon).", "HSE06 levels in VASP, 4 runs (100 atoms): 177 to 421 s each on 16 vCPUs (AMD EPYC, Intel Xeon).", "r²SCAN optical spectrum in VASP, 4 runs (100 atoms): 433 to 628 s each on 16 vCPUs (AMD EPYC, Intel Xeon)."]}